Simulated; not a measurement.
{"formula": "CaCu9Sn2", "space_group": "P4/mbm", "property": "optical response and colour of a metal", "method": {"name": "r²SCAN", "program": "dft", "known_error": "In our tests on 21 metals, its reflectance near 633 nm missed the measured one by 4 percentage points in the median, but by 19 to 28 in copper, TiN and AuAl₂, and in an earlier test by 38 in VN."}, "notes": ["The spectrum is that of independent particles, without local fields or spin–orbit coupling. The free electrons' damping isn't calculated, but taken as 0.1 eV. The transitions between bands are smeared by 0.1 eV, and their lifetimes, which would smooth peaks and dips, are left out.", "A reflectance is a flat surface's at normal incidence, and the colour is that of its mirror reflection in daylight. They and ε are means over polarisations. The film is free-standing and has that mean ε, and the sunlight is AM1.5G. The sphere is far smaller than the wavelength, and a value for a range is a mean over photon energy.", "r²SCAN puts the filled d bands of Cu too high, so any transitions from them begin too low, in a true metal by some tenths of an eV.", "The lowest plasmon is taken as the first energy at which ε₁ rises through zero with an ε₂ under 2, or under 5 if that zero is sharp. The strongest peak of energy loss can lie far higher. Over 8 eV ε₁ often grazes zero, so the plasmon can be many eV wide, and another zero could have counted. Its energy hasn't been tested against measurement."], "structure": {"cell": {"a": 8.365, "c": 5.008}, "sites": [["Ca", "2a", 0, 0, 0], ["Cu", "2c", 0, 0.5, 0.5], ["Cu", "8j", 0.0681, 0.2047, 0.5], ["Cu", "8k", 0.1721, 0.6721, 0.246], ["Sn", "4g", 0.3716, 0.8716, 0]], "relaxed_in": "r²SCAN", "starting_structure": "a calculated one from the Alexandria database"}, "values": {"unscreened_plasma_energy_of_free_electrons_eV": 3.65, "least_unscreened_plasma_energy_over_polarisations_eV": 3.24, "polarisation_of_plasmon_and_onset": "along c", "lowest_plasmon_eV": 12.91, "interband_onset_eV": null, "reflectance_percent": {"450 nm": 61, "550 nm": 66, "633 nm": 65, "650 nm": 64}, "permittivity_at_633_nm": {"ε1": -7.3, "ε2": 24}, "interband_ε2": {"0.5 eV": 95, "0.75 eV": 87, "1 eV": 58, "1.25 eV": 34, "1.5 eV": 28, "2 eV": 24, "3 eV": 11, "5 eV": 6.0}, "plasmonic_quality_−ε1/ε2_at_633_nm": 0.3, "colour_CIELAB": {"L*": 85, "a*": -2, "b*": 4, "C*": 4}, "sunlight_absorbed_by_an_opaque_piece_percent": 32, "daylight_through_a_10_nm_film_percent": 20, "width_of_hyperbolic_range_eV": 0.0, "absorption_of_a_small_sphere_in_water_um2_per_um3": {"400 to 700 nm": 16, "700 to 1350 nm": 4.1}, "mean_interband_ε2_from_800_to_2500_nm": 60}, "ground_state": {"method": "r²SCAN", "program": "dft", "energy_above_hull_meV_per_atom": 41, "magnetic_order": "none"}, "notes_on_the_results": {"notes": ["The free electrons' plasma energy is 3.65 eV (3.2 across c and 4.4 along c). The plasmon is given for light polarised along c, where the crystal conducts best. That polarisation's ε₁ first rises through zero at 1.69 eV, but with an ε₂ of 20 that is too damped to count as a plasmon. The lowest zero that is sharp, or has little loss, is the plasmon at 12.91 eV.", "For light polarised along c, the ε₂ of the transitions between bands is already over 1 at 0.3 eV, the lowest energy that is looked at, so no onset is given. A clear window, in which it stays under 1 just above the plasmon, is looked for only where the plasmon lies under 5 eV.", "At 633 nm, by axis, ε is −12 + 20i across c and 2.1 + 31i along c. Depending on the polarisation, it reflects 67% across c and 59% along c, a contrast of 8 points.", "The absorption of a small sphere of it in water has no strong, clear peak between 0.5 and 5 eV, but rises to 85 μm² per μm³ by 5 eV. The sphere's plasmon needs ε₁ near −3.5 and a small ε₂.", "From 1.70 eV to 2.00 eV, ε₁ is negative for one polarisation and positive for another, and that is the widest of several such stretches. But to count as hyperbolic it has to be larger in size than ε₂ in both, and no such range is 0.05 eV wide. Within that stretch it comes nearest at 1.84 eV, where ε is −13 + 22i across c and 5.5 + 25i along c."]}, "run_times": {"this_property": ["r²SCAN single point with independent-particle optics (24 atoms, 180 k-points, 45-point k-mesh for the optics, 328 bands, k·p interpolation between the k-points): 6.9 min on 4 vCPUs (Intel Xeon)."]}}